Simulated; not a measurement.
{"formula": "VO(TeO3)", "space_group": "P2_1/c", "property": "surface energy and band edges", "of": {"face": "(0 1 0)", "termination": "2 O, with O at 0.14 Å beneath it as cut"}, "method": {"name": "r²SCAN+U (U = 1 eV on V) on a slab", "program": "dft"}, "notes": ["The cut breaks 6.4 V–O (1.69 to 2.04 Å) and 3.2 Te–O (1.92 Å) bonds per nm², for the two new faces together.", "In the slab, the orbitals that have a U started from the crystal's own filling. The free atoms were slightly shaken. The outer ions' other fillings weren't searched, and one may lie lower.", "The slab is bare and stoichiometric. A learned potential (PET-OMat) chose its cut and starting positions, from which r²SCAN+U relaxed it.", "The values leave out spin–orbit coupling.", "The remaining notes are on the crystal's structure and ground state.", "r²SCAN+U can choose the wrong magnetic order, or give one to a crystal that really has none.", "A U can give moments to a compound with one d electron that really has none, as it does the metal SrVO₃, and VO₂, whose ions really pair."], "caution": "Some of these results are doubtful; see the notes after them.", "values": {"surface_energy_J_per_m2": null, "ionisation_energy_eV": null, "electron_affinity_eV": null}, "structure": {"cell": {"a": 5.114, "b": 4.944, "c": 12.675, "beta": 106}, "sites": [["V", "4e", 0.1182, 0.2237, 0.067], ["Te", "4e", 0.3223, 0.195, 0.3341], ["O", "4e", 0.0723, 0.0769, 0.2019], ["O", "4e", 0.126, 0.0491, 0.4304], ["O", "4e", 0.2391, 0.548, 0.5142], ["O", "4e", 0.4456, 0.1121, 0.6597]], "relaxed_in": "r²SCAN+U (U = 1 eV on V)", "starting_structure": "a calculated one from the Materials Project", "slab": {"atoms": 72, "thickness_A": 14.8, "surface_cell": {"a": 5.11, "b": 12.29, "gamma": 82.4}}}, "ground_state": {"method": "r²SCAN+U", "program": "dft", "energy_above_hull_meV_per_atom": 0, "magnetic_order": "ferromagnetic"}, "notes_on_the_results": {"notes": ["The slab, or the cell that it's set against, may not have kept the crystal's state of spins and orbitals. More than 3.5 Å below the face, neighbouring atoms move 0.5 Å against each other as the slab relaxes, so it may no longer be a piece of this crystal. So its figures are unreliable, and none is given as a value.", "The remaining notes are on the crystal's structure and ground state.", "Another structure of this formula, a measured one (COD 1530411) in space group P2_1/c too but with its atoms arranged differently, lies 10 meV per atom above the crystal.", "The gap depends on the magnetic order: on the k-points of the final runs in r²SCAN+U, an order with opposed spins at +1.2 meV per V has a gap about 0.4 eV wider than the given order's."], "on_the_method": {"known_error": "None applies, since it gives no value."}}, "run_times": {"this_property": ["The learned potential PET-OMat, first guess at the structure, which DFT may not use (24 atoms): 16 s on 4 vCPUs (AMD EPYC).", "The learned potential PET-OMat, screening and relaxations of candidate slabs, 4 runs: from 2.5 min (at most 96 atoms, 1 face) to 5.6 min (at most 200 atoms, 1 face) on 16 vCPUs, summing to 16 min.", "r²SCAN+U relaxation in a fixed cell, 10 runs (spin-polarised): from 36 s (24 atoms, 40 k-points, 6 steps) to 14 min (120 atoms, 10 k-points, cell with vacuum, 8 steps) on 16 vCPUs (AMD EPYC), summing to 44 min.", "r²SCAN+U single point, 13 runs (spin-polarised): from 10 s (24 atoms, 50 k-points) to 7.7 min (120 atoms, 18 k-points, cell with vacuum) on 16 vCPUs (AMD EPYC), summing to 19 min.", "r²SCAN+U single point with band energies, 2 runs (spin-polarised, cell with vacuum): 2.5 min (48 atoms, 20 k-points, bands at 38 k-points) and 12 min (120 atoms, 18 k-points, bands at 22 k-points) on 16 vCPUs (AMD EPYC).", "r²SCAN+U single point with band energies (24 atoms, 24 k-points, bands at 1 k-point, spin-polarised): 36 s on 4 vCPUs (AMD EPYC).", "HSE06 single point with band energies (24 atoms, 24 k-points, bands at 3 k-points, spin-polarised): 78 s on 16 vCPUs (AMD EPYC).", "HSE06 single point (24 atoms, 9 k-points, spin-polarised, cell with vacuum): 8.1 min on 16 vCPUs (AMD EPYC).", "HSE06 single point (72 atoms, 8 k-points, spin-polarised, cell with vacuum): 6.7 h on 32 vCPUs (AMD EPYC).", "Together these used 243 vCPU-hours.", "These runs were for 4 cuts of its faces together."]}}